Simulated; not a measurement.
{"formula": "TaNi2Pt", "space_group": "I-4m2", "property": "plasma frequency and Fermi velocity", "method": {"name": "r²SCAN", "program": "The DFT code and BoltzTraP2 26.3.1", "known_error": "In our tests on 28 metals, its plasma frequencies missed the measured ones by 13% in the median and were mostly too high, most of all in the magnets Fe and FeSn, at 1.7 and 2.6 times the measured."}, "notes": ["BoltzTraP2 interpolated the bands from 330 irreducible k-points. The sums over the Fermi surface are at 300 K, without spin–orbit coupling. The plasma frequency is Drude's, unscreened. All electrons are taken to have one mean free path λ, which isn't calculated. Correlations that make electrons heavier are left out."], "structure": {"cell": {"a": 3.705, "c": 7.745}, "sites": [["Ta", "2a", 0, 0, 0], ["Ni", "2b", 0, 0, 0.5], ["Ni", "2c", 0, 0.5, 0.25], ["Pt", "2d", 0, 0.5, 0.75]], "relaxed_in": "r²SCAN", "starting_structure": "a calculated one from the Alexandria database"}, "values": {"plasma_frequency_eV": 4.26, "rms_fermi_velocity_1e5_m_per_s": 4.7, "resistivity_times_mean_free_path_1e-16_ohm_m2": 13.5, "lowest_plasma_frequency_eV": 4.21, "highest_plasma_frequency_eV": 4.34, "resistivity_times_mean_free_path_along_best_axis_1e-16_ohm_m2": 12.8, "resistivity_times_mean_free_path_along_worst_axis_1e-16_ohm_m2": 13.9}, "ground_state": {"method": "r²SCAN", "program": "dft", "energy_above_hull_meV_per_atom": 0, "magnetic_order": "none"}, "notes_on_the_results": {"notes": ["The plasma frequency is 4.21 eV in the ab plane and 4.34 along c, with a root mean square of 4.26. On their own k-mesh, these sums have 0.42 states per eV and atom at the Fermi level.", "The resistivity times λ is 13.9 × 10⁻¹⁶ Ω m² in the ab plane and 12.8 along c, with a harmonic mean of 13.5."]}, "run_times": {"this_property": ["r²SCAN single point with band energies, 3 runs (4 atoms, 864 k-points): from 13 s (bands at 153 k-points) to 18 s (bands at 320 k-points) on 4 vCPUs (AMD EPYC), summing to 49 s.", "BoltzTraP2, band interpolation and Boltzmann transport, 2 runs (4 atoms, 4 bands): 6 s (153 irreducible k-points) and 7 s (330 irreducible k-points) on 4 vCPUs (AMD EPYC).", "Together these used 4.1 vCPU-minutes."]}}